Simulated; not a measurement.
{"molecule": "NbCl4(NHtBu)", "what": "How (tert-butylamido)tetrachloroniobium ionises, takes up an electron and breaks into ions, in the gas", "formula": "C4H10Cl4NNb", "ligands": {"NHtBu": "tert-butylamido"}, "about": "Each species is calculated as one molecule in vacuum, in its lowest form found. Molecules are chosen to fill series, and some have never been made.", "series": ["The ions of NbCl4X, in the gas", "Ions by the loss of Cl from NbCl4X, in the gas", "Ions by the loss of X from NbCl4X, in the gas"], "method": {"program": "PySCF 2.15.1, with density fitting. Our own code converges most of its orbitals, by direct minimisation, moves the atoms, and does some of its sums in a faster order.", "structures": "Relaxed in ωB97X-D3(BJ) and def2-TZVP (def2-SVP on C and H past 12 atoms), with core potentials beyond Kr, and with diffuse s and p functions for an anion. Differences of its forces gave the harmonic vibrations. Hirshfeld's charges and spins rest on spherical, spin-restricted Hartree–Fock atoms in their ground configurations, with fractional fillings.", "search": "A neutral's shapes, conformers and spins were searched with the learned potential OrbMol-v2, and then with DFT. Each ion was relaxed in its likely spins, first in def2-SVP, from the neutral's structure, from forms that the potential proposed and, with up to 8 atoms, from stretched and bent ones. It's the lowest form that any start reached, even if its bonds changed. Other isomers weren't searched for, and may lie lower.", "energies": "Differences of single points on those structures, with all electrons and scalar relativity (X2C), in x2c-TZVPPall with diffuse s, p and d functions (on H, x2c-TZVPall with a diffuse s). Each electronic state is the lowest found in ωB97X-D3(BJ), and the other methods start from it. Open shells are unrestricted, and so is a singlet where that was found to lower it. The main method is ωB97M-V, whose VV10 term is added after convergence, and B2GP-PLYP is a double hybrid. Each species has the spin that is lowest in ωB97M-V, unless all three other functionals put another lower. PBE0, and r²SCAN more so, tend to spread a hole or an extra electron too widely, which makes such ions too stable. An anion counts only if it holds its electron, in ωB97M-V and at its own structure, since the energy of one that doesn't depends on the basis.", "shared_terms": "Every method's value includes the same spin–orbit shift, from two-component X2C with Boettger's screening, in a split-valence basis, with 30% exact and 70% non-collinear Slater exchange, whose spin part is scaled where a transition metal's spin would otherwise change. In tests that scaling itself lowered a state by up to 0.14 eV (2% of an ionisation energy), and which states had it isn't recorded. The shift can also miss much of a degenerate level's lowering, which matters most in small radicals of heavy metals. Adiabatic values and thresholds are for 0 K, with the same unscaled zero-point energies. Vertical ones have none. An affinity is positive where the anion lies below the neutral.", "neutrals_whose_search_was_refined_in_PBE0-D3(BJ)_in_dft": ["NbCl4(NHtBu)", "NbCl4", "NHtBu"]}, "checks_against_measurements": ["On 24 measured vertical ionisation energies of transition metals' compounds (d⁰ and d¹⁰ halides and oxides, metallocenes and two carbonyls), ωB97M-V is off by a mean of 0.22 eV (2.3%), which passes the limit of 5% that was set beforehand, as do its trends. It had no case like this one, so this counts as unchecked.", "On 23 measured adiabatic ionisation energies of transition metals' compounds (small oxides, carbonyls, Cp compounds and three monofluorides), ωB97M-V is off by a mean of 0.22 eV (2.9%), which passes the limit of 5% that was set beforehand, as do its trends. It had no case like this one, so this counts as unchecked.", "On 36 measured adiabatic electron affinities of transition metals' compounds (mostly oxides and carbonyls, with only two halides), ωB97M-V is off by a mean of 0.20 eV (9.8%), which passes the limit of 12% that was set beforehand, as do its trends. It had no case like this one, so this counts as unchecked.", "On 14 measured vertical detachment energies (two thirds of them of metal halides' closed-shell anions), ωB97M-V is off by a mean of 0.13 eV (2.7%), but that is too few to judge. It gave no value for 1 more. Its mean signed error is -2.0%, and its largest is 0.22 eV. Its differences between related molecules are 17% off, and 5 of the 5 that are clearly not zero have the right sign. The other methods' mean errors are PBE0-D3(BJ) 11.1% on 14, r²SCAN-D4 15.0% on 14, B2GP-PLYP-D3(BJ) 5.4% on 14, CCSD(T) 1.2% on 14.", "On 16 measured thresholds of dissociative ionisation (of halomethanes, three hydrides and three carbonyls), ωB97M-V is off by a mean of 0.25 eV (2.1%), which passes the limit of 3% that was set beforehand, as do its trends. It had no case like this one, so this counts as unchecked.", "Vertical affinities and the other thresholds have no check of their own."], "check_of_the_search": "120 of these molecules, of up to 25 atoms, were drawn at random and calculated again from other starts, with twice the search. Of 63 main-group ones, 59 kept their ionisation energies and adiabatic affinity within 0.05 eV (about 0.5% of an ionisation energy), and in 1 a value changed by over 0.2 eV or only one search found the ion. Of 57 with a transition metal, 54 kept their ionisation energies and adiabatic affinity within 0.05 eV (about 0.5% of an ionisation energy), and in none a value changed by over 0.2 eV or only one search found the ion.", "check_in_a_second_code": "Psi4 1.11 repeated ωB97M-V's single points for 56 small molecules drawn at random, from its own first guess and with no search for the electronic state. Of 99 adiabatic ionisation energies and affinities, 88 agree within 0.02 eV (about 0.2% of an ionisation energy, or 1% of an affinity), and 9 differ by over 0.1 eV. In 8 of those Psi4's total energies are the higher, as they would be if it stopped in a higher state. The median difference is 0.3 meV. ", "ionisation": {"vertical_ionisation_energy": {"eV": {"ωB97M-V": 9.93, "PBE0-D3(BJ)": 9.6, "r²SCAN-D4": 9.38, "B2GP-PLYP-D3(BJ)": 9.88}, "agreement": "They agree on its sign, and span 0.55 eV (6% of ωB97M-V's).", "of_which_eV": {"spin–orbit": 0.0}}, "adiabatic_ionisation_energy": {"eV": {"ωB97M-V": 8.64, "PBE0-D3(BJ)": 8.45, "r²SCAN-D4": 8.34, "B2GP-PLYP-D3(BJ)": 8.61}, "agreement": "They agree on its sign, and span 0.30 eV (3% of ωB97M-V's).", "of_which_eV": {"zero-point": -0.01, "spin–orbit": 0.0}}, "the_ion's_relaxation_from_the_neutral's_structure_in_ωB97M-V_eV": -1.29, "the_orbital_that_is_emptied_in_ωB97M-V": {"percent_on": {"N 2p": 50, "Cl 3p": 28, "C 2p": 12, "Nb 4d": 6}, "rms_radius_Å": 2.1, "without_that_electron_it_is_a": "doublet"}}, "attachment": {"vertical_electron_affinity": {"eV": {"ωB97M-V": 2.45, "PBE0-D3(BJ)": 2.24, "r²SCAN-D4": 2.0, "B2GP-PLYP-D3(BJ)": 2.12}, "agreement": "They agree on its sign, and span 0.45 eV (18% of ωB97M-V's).", "of_which_eV": {"spin–orbit": 0.01}}, "adiabatic_electron_affinity": {"eV": {"ωB97M-V": 2.98, "PBE0-D3(BJ)": 2.75, "r²SCAN-D4": 2.58, "B2GP-PLYP-D3(BJ)": 2.67}, "agreement": "They agree on its sign, and span 0.40 eV (13% of ωB97M-V's).", "of_which_eV": {"zero-point": 0.02, "spin–orbit": 0.0}}, "anion's_vertical_detachment_energy": {"eV": {"ωB97M-V": 3.27, "PBE0-D3(BJ)": 3.05, "r²SCAN-D4": 2.79, "B2GP-PLYP-D3(BJ)": 2.91}, "agreement": "They agree on its sign, and span 0.48 eV (15% of ωB97M-V's).", "of_which_eV": {"spin–orbit": 0.0}}, "the_ion's_relaxation_from_the_neutral's_structure_in_ωB97M-V_eV": -0.52, "the_extra_electron's_orbital_in_the_relaxed_anion_in_ωB97M-V": {"percent_on": {"Nb 4d": 73, "Cl 3p": 17, "beyond the free atoms' filled and partly filled shells": 6}, "rms_radius_Å": 1.6, "without_that_electron_it_is_a": "singlet"}}, "breaking": {"a_threshold_is": "The least energy that an electron has to bring, for two parts at rest in their lowest forms. An ion can appear later than that, since no barrier or rate of breaking is calculated, and attachment happens only at the molecule's resonances, which aren't calculated either. A negative threshold means that the step gives out energy. To break a bond into neutrals or an ion pair, an electron usually has to excite the molecule first, which can take several eV more than the energy given. Only the breaks that are listed were calculated, and another, such as one within a ligand or the loss of H2 or HX, may need less.", "breaks": [{"parts": [{"species": "NbCl3(NHtBu)", "name": "(tert-butylamido)trichloroniobium", "spins": {"NbCl3(NHtBu)": "doublet", "NbCl3(NHtBu)⁺": "singlet", "NbCl3(NHtBu)⁻": "triplet"}, "in_ωB97M-V_eV": {"adiabatic ionisation energy": 7.14, "adiabatic electron affinity": 1.83}}, {"species": "Cl", "name": "chlorine atom", "spins": {"Cl": "doublet", "Cl⁺": "triplet", "Cl⁻": "singlet"}, "in_ωB97M-V_eV": {"adiabatic ionisation energy": 12.99, "adiabatic electron affinity": 3.59}}], "thresholds": [{"bond dissociation energy at 0 K": "NbCl4(NHtBu) → NbCl3(NHtBu) + Cl", "eV": {"ωB97M-V": 2.83, "PBE0-D3(BJ)": 2.94, "r²SCAN-D4": 3.15, "B2GP-PLYP-D3(BJ)": 3.06}, "agreement": "They agree on its sign, and span 0.32 eV (11% of ωB97M-V's).", "of_which_eV": {"zero-point": -0.05, "spin–orbit": -0.04}}, {"dissociative ionisation": "e⁻ + NbCl4(NHtBu) → NbCl3(NHtBu)⁺ + Cl + 2 e⁻", "eV": {"ωB97M-V": 9.97, "PBE0-D3(BJ)": 9.93, "r²SCAN-D4": 9.97, "B2GP-PLYP-D3(BJ)": 9.91}, "agreement": "They agree on its sign, and span 0.06 eV (1% of ωB97M-V's).", "of_which_eV": {"zero-point": -0.03, "spin–orbit": -0.04}, "dissociation_energy_of_NbCl4(NHtBu)⁺_into_these_in_ωB97M-V_eV": 1.33}, {"dissociative ionisation": "e⁻ + NbCl4(NHtBu) → NbCl3(NHtBu) + Cl⁺ + 2 e⁻", "eV": {"ωB97M-V": 15.81, "PBE0-D3(BJ)": 15.91, "r²SCAN-D4": 16.18, "B2GP-PLYP-D3(BJ)": 15.95}, "agreement": "They agree on its sign, and span 0.37 eV (2% of ωB97M-V's).", "of_which_eV": {"zero-point": -0.05, "spin–orbit": -0.01}, "dissociation_energy_of_NbCl4(NHtBu)⁺_into_these_in_ωB97M-V_eV": 7.17}, {"dissociative attachment": "e⁻ + NbCl4(NHtBu) → NbCl3(NHtBu)⁻ + Cl", "eV": {"ωB97M-V": 1.0, "PBE0-D3(BJ)": 1.28, "r²SCAN-D4": 1.57, "B2GP-PLYP-D3(BJ)": 1.47}, "agreement": "They agree on its sign, and span 0.57 eV (57% of ωB97M-V's).", "of_which_eV": {"zero-point": -0.09, "spin–orbit": -0.04}, "dissociation_energy_of_NbCl4(NHtBu)⁻_into_these_in_ωB97M-V_eV": 3.98}, {"dissociative attachment": "e⁻ + NbCl4(NHtBu) → NbCl3(NHtBu) + Cl⁻", "eV": {"ωB97M-V": -0.76, "PBE0-D3(BJ)": -0.58, "r²SCAN-D4": -0.42, "B2GP-PLYP-D3(BJ)": -0.45}, "agreement": "They agree on its sign, and span 0.34 eV (45% of ωB97M-V's).", "of_which_eV": {"zero-point": -0.05, "spin–orbit": 0.0}, "dissociation_energy_of_NbCl4(NHtBu)⁻_into_these_in_ωB97M-V_eV": 2.22}, {"ion pair": "e⁻ + NbCl4(NHtBu) → NbCl3(NHtBu)⁺ + Cl⁻ + e⁻", "eV": {"ωB97M-V": 6.38, "PBE0-D3(BJ)": 6.41, "r²SCAN-D4": 6.4, "B2GP-PLYP-D3(BJ)": 6.4}, "agreement": "They agree on its sign, and span 0.03 eV (0% of ωB97M-V's).", "of_which_eV": {"zero-point": -0.03, "spin–orbit": 0.0}}]}, {"parts": [{"species": "NbCl4", "name": "niobium tetrachloride", "spins": {"NbCl4": "doublet", "NbCl4⁺": "singlet", "NbCl4⁻": "triplet"}, "in_ωB97M-V_eV": {"adiabatic ionisation energy": 7.92, "adiabatic electron affinity": 2.69}}, {"species": "NHtBu", "name": "tert-butylaminyl radical", "spins": {"NHtBu": "doublet", "NHtBu⁺": "singlet", "NHtBu⁻": "singlet"}, "in_ωB97M-V_eV": {"adiabatic ionisation energy, to NHtBu⁺ (rearranged)": 4.91, "adiabatic electron affinity": 0.74}, "notes": ["NHtBu⁺ has 1 stretched or broken C–C bond (2.46 Å) and 1 new C–N contact at a bonding distance (1.47 Å).", "In the search's def2-SVP, the lowest form with the neutral's bonds is a triplet 4.4 eV higher, which may not be a minimum."]}], "thresholds": [{"bond dissociation energy at 0 K": "NbCl4(NHtBu) → NbCl4 + NHtBu", "eV": {"ωB97M-V": 2.55, "PBE0-D3(BJ)": 2.6, "r²SCAN-D4": 2.65, "B2GP-PLYP-D3(BJ)": 2.89}, "agreement": "They agree on its sign, and span 0.34 eV (13% of ωB97M-V's).", "of_which_eV": {"zero-point": -0.12, "spin–orbit": 0.0}}, {"dissociative ionisation": "e⁻ + NbCl4(NHtBu) → NbCl4⁺ + NHtBu + 2 e⁻", "eV": {"ωB97M-V": 10.48, "PBE0-D3(BJ)": 10.38, "r²SCAN-D4": 10.23, "B2GP-PLYP-D3(BJ)": 10.51}, "agreement": "They agree on its sign, and span 0.28 eV (3% of ωB97M-V's).", "of_which_eV": {"zero-point": -0.09, "spin–orbit": 0.0}, "dissociation_energy_of_NbCl4(NHtBu)⁺_into_these_in_ωB97M-V_eV": 1.84}, {"dissociative ionisation": "e⁻ + NbCl4(NHtBu) → NbCl4 + NHtBu⁺ (rearranged) + 2 e⁻", "eV": {"ωB97M-V": 7.47, "PBE0-D3(BJ)": 7.54, "r²SCAN-D4": 7.68, "B2GP-PLYP-D3(BJ)": 7.81}, "agreement": "They agree on its sign, and span 0.34 eV (5% of ωB97M-V's).", "of_which_eV": {"zero-point": -0.01, "spin–orbit": 0.0}, "dissociation_energy_of_NbCl4(NHtBu)⁺_into_these_in_ωB97M-V_eV": -1.17}, {"dissociative attachment": "e⁻ + NbCl4(NHtBu) → NbCl4⁻ + NHtBu", "eV": {"ωB97M-V": -0.14, "PBE0-D3(BJ)": 0.05, "r²SCAN-D4": 0.22, "B2GP-PLYP-D3(BJ)": 0.39}, "agreement": "They disagree on its sign, and span 0.53 eV (379% of ωB97M-V's).", "of_which_eV": {"zero-point": -0.15, "spin–orbit": 0.0}, "dissociation_energy_of_NbCl4(NHtBu)⁻_into_these_in_ωB97M-V_eV": 2.84}, {"dissociative attachment": "e⁻ + NbCl4(NHtBu) → NbCl4 + NHtBu⁻", "eV": {"ωB97M-V": 1.82, "PBE0-D3(BJ)": 1.99, "r²SCAN-D4": 2.01, "B2GP-PLYP-D3(BJ)": 2.16}, "agreement": "They agree on its sign, and span 0.34 eV (19% of ωB97M-V's).", "of_which_eV": {"zero-point": -0.17, "spin–orbit": 0.0}, "dissociation_energy_of_NbCl4(NHtBu)⁻_into_these_in_ωB97M-V_eV": 4.8}, {"ion pair": "e⁻ + NbCl4(NHtBu) → NbCl4⁻ + NHtBu⁺ (rearranged) + e⁻", "eV": {"ωB97M-V": 4.77, "PBE0-D3(BJ)": 5.0, "r²SCAN-D4": 5.26, "B2GP-PLYP-D3(BJ)": 5.31}, "agreement": "They agree on its sign, and span 0.54 eV (11% of ωB97M-V's).", "of_which_eV": {"zero-point": -0.04, "spin–orbit": 0.0}}]}], "notes": ["In ωB97M-V the lowest dissociative ionisation here is e⁻ + NbCl4(NHtBu) → NbCl4 + NHtBu⁺ (rearranged) + 2 e⁻, at 7.47 eV. It's the lowest in the other methods too.", "Of the thresholds given, the lowest whose ion keeps its own bonds is e⁻ + NbCl4(NHtBu) → NbCl3(NHtBu)⁺ + Cl + 2 e⁻, at 9.97 eV.", "In ωB97M-V the form found of NbCl4(NHtBu)⁺ lies 1.17 eV above NbCl4 and NHtBu⁺ (rearranged), so it's at best metastable, and a loose complex of those would be lower.", "In ωB97M-V the lowest dissociative attachment here is e⁻ + NbCl4(NHtBu) → NbCl3(NHtBu) + Cl⁻, at -0.76 eV. It's the lowest in the other methods too."]}, "structures": [{"species": "NbCl4(NHtBu)", "spin": "singlet", "in_ωB97X-D3(BJ)": {"parts": [{"part": "Nb", "count": 1, "Hirshfeld_charge_e": 0.77}, {"part": "Cl", "count": 2, "distances_Å": {"Nb–Cl": 2.293}, "Hirshfeld_charge_e": -0.18}, {"part": "Cl", "count": 2, "distances_Å": {"Nb–Cl": 2.335}, "Hirshfeld_charge_e": -0.22}, {"part": "NHtBu", "count": 1, "distances_Å": {"Nb–N": 1.883}, "Hirshfeld_charge_e": 0.06}], "angles_degrees": {"Cl–Nb–Cl": [87, 88, 135, 168], "Cl–Nb–N": [96, 110, 115]}, "zero_point_energy_eV": 3.929, "atoms_Å": "Nb 0.000 0.000 0.000; Cl -0.904 1.310 1.651; Cl 1.943 1.276 0.213; Cl -2.133 -0.864 -0.397; Cl 0.226 0.173 -2.276; C 1.421 -1.137 2.911; C 1.570 -2.104 1.735; C 3.027 -2.179 1.266; C 1.039 -3.490 2.120; N 0.749 -1.623 0.594; H 1.788 -0.133 2.655; H 0.369 -1.059 3.224; H 2.010 -1.507 3.763; H 3.130 -2.874 0.418; H 3.381 -1.187 0.950; H 3.669 -2.538 2.085; H 1.619 -3.896 2.962; H -0.019 -3.432 2.419; H 1.128 -4.196 1.278; H 0.560 -2.369 -0.077"}}, {"species": "NbCl4(NHtBu)⁺", "spin": "doublet", "⟨S²⟩_in_ωB97M-V": 0.76, "starts_relaxed": {"by the learned potential": 25, "by DFT": 2}, "in_ωB97X-D3(BJ)": {"parts": [{"part": "Nb", "count": 1, "Hirshfeld_charge_e": 0.8, "Hirshfeld_spin": -0.02}, {"part": "Cl", "count": 2, "distances_Å": {"Nb–Cl": 2.209}, "Hirshfeld_charge_e": -0.02, "Hirshfeld_spin": -0.01}, {"part": "Cl", "count": 2, "distances_Å": {"Nb–Cl": 2.28}, "Hirshfeld_charge_e": -0.09, "Hirshfeld_spin": 0.07}, {"part": "NHtBu", "count": 1, "distances_Å": {"Nb–N": 2.139}, "Hirshfeld_charge_e": 0.41, "Hirshfeld_spin": 0.89}], "angles_degrees": {"Cl–Nb–Cl": [97, 110, 154], "Cl–Nb–N": [77, 121, 130]}, "zero_point_energy_eV": 3.918, "atoms_Å": "Nb 0.000 0.000 0.000; Cl -0.590 1.589 1.417; Cl 2.158 0.670 -0.308; Cl -1.633 -1.498 0.538; Cl -0.732 0.492 -2.016; C 1.339 -1.257 2.709; C 1.660 -2.270 1.609; C 3.183 -2.423 1.404; C 1.023 -3.645 1.901; N 1.104 -1.799 0.348; H 1.794 -0.276 2.500; H 0.253 -1.148 2.852; H 1.754 -1.604 3.666; H 3.409 -3.129 0.590; H 3.653 -1.455 1.182; H 3.618 -2.822 2.332; H 1.467 -4.042 2.826; H -0.063 -3.558 2.041; H 1.226 -4.362 1.091; H 1.286 -2.439 -0.430"}}, {"species": "NbCl4(NHtBu)⁻", "spin": "doublet", "⟨S²⟩_in_ωB97M-V": 0.75, "starts_relaxed": {"by the learned potential": 25, "by DFT": 2}, "in_ωB97X-D3(BJ)": {"parts": [{"part": "Nb", "count": 1, "Hirshfeld_charge_e": 0.6, "Hirshfeld_spin": 0.82}, {"part": "Cl", "count": 2, "distances_Å": {"Nb–Cl": 2.356}, "Hirshfeld_charge_e": -0.31, "Hirshfeld_spin": 0.01}, {"part": "Cl", "count": 1, "distances_Å": {"Nb–Cl": 2.423}, "Hirshfeld_charge_e": -0.33, "Hirshfeld_spin": 0.06}, {"part": "Cl", "count": 1, "distances_Å": {"Nb–Cl": 2.439}, "Hirshfeld_charge_e": -0.38, "Hirshfeld_spin": 0.05}, {"part": "NHtBu", "count": 1, "distances_Å": {"Nb–N": 1.941}, "Hirshfeld_charge_e": -0.26, "Hirshfeld_spin": 0.05}], "angles_degrees": {"Cl–Nb–Cl": [89, 90, 137, 177], "Cl–Nb–N": [85, 98, 111, 112]}, "zero_point_energy_eV": 3.91, "atoms_Å": "Nb 0.000 0.000 0.000; Cl -1.380 1.433 1.262; Cl 1.931 1.267 0.735; Cl -1.979 -1.171 -0.813; Cl 0.897 -0.030 -2.179; C 1.461 -1.294 3.147; C 1.414 -2.156 1.878; C 2.780 -2.160 1.178; C 1.032 -3.595 2.256; N 0.381 -1.644 0.960; H 1.717 -0.255 2.897; H 0.476 -1.295 3.642; H 2.213 -1.683 3.855; H 2.737 -2.781 0.268; H 3.062 -1.140 0.883; H 3.561 -2.564 1.846; H 1.776 -4.029 2.944; H 0.048 -3.618 2.754; H 0.982 -4.233 1.358; H -0.336 -2.339 0.781"}}], "run_times": ["ωB97X-D3(BJ) relaxations of a neutral species, with its vibrations, and its single points in four functionals and with spin–orbit coupling, and its ions at that structure, its Hartree–Fock orbitals and its dipole in small fields, in PySCF, 2 runs (19 to 20 atoms): 1,692 to 1,714 s each on 16 vCPUs (Intel Xeon).", "search over the ions' shapes, conformers and spins, with the learned potential OrbMol-v2, 4 runs (5 to 20 atoms): 20 to 119 s each on 4 vCPUs (AMD EPYC, Intel Xeon).", "ωB97X-D3(BJ) relaxations of a cation, with its vibrations, and its single points in four functionals and with spin–orbit coupling, in PySCF, 2 runs (19 to 20 atoms): 1,088 to 2,291 s each on 16 vCPUs (AMD EPYC, Intel Xeon).", "ωB97X-D3(BJ) relaxations of an anion, with its vibrations, and its single points in four functionals and with spin–orbit coupling, in PySCF, 2 runs (19 to 20 atoms): 2,341 to 2,949 s each on 16 vCPUs (AMD EPYC).", "search over shapes, conformers and spins, with the learned potential OrbMol-v2 (19 atoms): 40 s on 4 vCPUs (AMD EPYC).", "ωB97X-D3(BJ) relaxations of a neutral species, with its vibrations, and its single points in four functionals and with spin–orbit coupling, and its ions at that structure, its Hartree–Fock orbitals and its dipole in small fields, in PySCF, 2 runs (1 to 15 atoms): 20 to 925 s each on 4 vCPUs (AMD EPYC).", "ωB97X-D3(BJ) relaxations of a cation, with its vibrations, and its single points in four functionals and with spin–orbit coupling, in PySCF, 2 runs (1 to 15 atoms): 14 to 662 s each on 4 vCPUs (AMD EPYC).", "ωB97X-D3(BJ) relaxations of an anion, with its vibrations, and its single points in four functionals and with spin–orbit coupling, in PySCF, 2 runs (1 to 15 atoms): 13 to 408 s each on 4 vCPUs (AMD EPYC).", "ωB97X-D3(BJ) relaxations of a neutral species, with its vibrations, and its single points in four functionals and with spin–orbit coupling, and its ions at that structure, its Hartree–Fock orbitals and its dipole in small fields, in PySCF (5 atoms): 630 s on 8 vCPUs (AMD EPYC).", "ωB97X-D3(BJ) relaxations of a cation, with its vibrations, and its single points in four functionals and with spin–orbit coupling, in PySCF (5 atoms): 437 s on 8 vCPUs (AMD EPYC).", "ωB97X-D3(BJ) relaxations of an anion, with its vibrations, and its single points in four functionals and with spin–orbit coupling, in PySCF (5 atoms): 1,121 s on 8 vCPUs (AMD EPYC)."]}